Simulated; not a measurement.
{"formula": "BaSe2O5", "space_group": "P2_1/c", "property": "dielectric response", "method": {"name": "r²SCAN perturbation theory, at 0 K", "program": "dft", "known_error": "In our tests against measurements, in r²SCAN, electronic permittivities of main-group and closed-shell compounds were typically 4% too high (65 crystals), and static ones under 20 were 4% off (85, mostly measured at room temperature)."}, "notes": ["The indices and the reflectance, at normal incidence, hold well below the gap and above the vibrations, and the polarisability is by Clausius and Mossotti's relation. A single permittivity is a mean over directions, and the single index and the reflectance follow from the mean electronic permittivity. The principal indices are listed lowest first, and the birefringence is their spread.", "Tensors have x along a and y in the plane of a and b, and a Born tensor is that of the atom at its site's listed position, with a row for each direction of the field. An element's sites are numbered in the structure's order.", "The listed frequencies are harmonic, at Γ and transverse, with each degenerate set given once. Stability away from Γ wasn't calculated.", "The remaining notes are on the crystal's structure and ground state.", "The gap in r²SCAN is typically 20 to 30% too narrow, by our tests."], "structure": {"cell": {"a": 4.577, "b": 11.756, "c": 9.786, "beta": 92.48}, "sites": [["Ba", "4e", 0.2434, 0.1692, 0.4619], ["Se", "4e", 0.1852, 0.6053, 0.7436], ["Se", "4e", 0.2688, 0.5808, 0.355], ["O", "4e", 0.1169, 0.0358, 0.1578], ["O", "4e", 0.1554, 0.1566, 0.7584], ["O", "4e", 0.2335, 0.6913, 0.4598], ["O", "4e", 0.2404, 0.5585, 0.9043], ["O", "4e", 0.2887, 0.6388, 0.2001]], "relaxed_in": "r²SCAN", "starting_structure": "a calculated one from the Materials Project"}, "values": {"static_permittivity": 9.37, "electronic_permittivity": 3.33, "ionic_permittivity": 6.04, "refractive_index": 1.82, "principal_refractive_indices": [1.803, 1.828, 1.84], "birefringence": 0.037, "reflectance_below_the_gap": 0.085, "electronic_polarisability_Å3_per_formula_unit": 13.7, "static_permittivity_tensor": [[8.03, 0, 0.74], [0, 10.4, 0], [0.74, 0, 9.66]], "electronic_permittivity_tensor": [[3.3, 0, 0.06], [0, 3.34, 0], [0.06, 0, 3.34]], "born_charges_e": [{"site": "Ba", "mean": 2.82, "tensor": [[2.82, 0, -0.03], [-0.07, 2.79, -0.2], [-0.12, 0.21, 2.86]]}, {"site": "Se1", "mean": 2.69, "tensor": [[2.21, -0.04, 0.67], [-0.48, 2.95, 0.54], [0.35, 0.05, 2.91]]}, {"site": "Se2", "mean": 2.63, "tensor": [[2.59, 0.51, -0.22], [1.09, 2.4, 0.01], [0.09, 0.48, 2.91]]}, {"site": "O1", "mean": -1.84, "tensor": [[-2.34, 0.56, -0.3], [1.37, -2.05, 0.52], [-0.41, 0.61, -1.13]]}, {"site": "O2", "mean": -1.5, "tensor": [[-1.89, -0.26, 0.05], [-0.78, -1.46, 0.04], [-0.22, -0.16, -1.16]]}, {"site": "O3", "mean": -1.6, "tensor": [[-0.99, -0.02, -0.03], [0.1, -1.9, -0.34], [0.24, -1.04, -1.9]]}, {"site": "O4", "mean": -1.58, "tensor": [[-1.12, 0.28, -0.67], [0.02, -1.35, 0.02], [0.02, 0.62, -2.28]]}, {"site": "O5", "mean": -1.62, "tensor": [[-1.28, -0.13, 0.51], [-0.05, -1.38, 0.55], [0.04, 0.65, -2.2]]}], "infrared_active_frequencies_cm-1": [44, 59, 65, 72, 85, 87, 92, 103, 104, 113, 118, 118, 122, 130, 133, 163, 164, 172, 173, 176, 199, 237, 239, 284, 287, 305, 326, 378, 382, 385, 399, 410, 411, 477, 507, 513, 551, 771, 780, 793, 814, 823, 837, 853, 866], "permittivity_that_each_adds": [0.04, 0.04, 0.41, 0.02, 1.0, 0.06, 0.83, 0.34, 0.16, 0.35, 0.12, 0.56, 0.05, 0.0, 0.1, 0.04, 0.15, 0.01, 0.01, 0.12, 0.0, 0.03, 0.03, 0.0, 0.04, 0.33, 0.07, 0.02, 0.05, 0.06, 0.0, 0.07, 0.0, 0.26, 0.08, 0.03, 0.2, 0.02, 0.14, 0.1, 0.01, 0.02, 0.0, 0.03, 0.0], "other_optical_frequencies_cm-1": [42, 53, 58, 65, 69, 75, 79, 81, 82, 98, 103, 107, 113, 117, 121, 126, 134, 140, 161, 163, 176, 178, 188, 193, 236, 241, 282, 292, 308, 327, 374, 375, 395, 398, 416, 420, 471, 505, 512, 517, 780, 783, 793, 813, 832, 854, 864, 875], "highest_polar_longitudinal_frequency_cm-1": 875}, "ground_state": {"method": "r²SCAN", "program": "dft", "energy_above_hull_meV_per_atom": 0, "magnetic_order": "none"}, "notes_on_the_results": {"notes": ["Of the 6.04 that the ions add to the mean permittivity, 1.00 comes from the vibration at 85 cm⁻¹ (kinetic energy 38% Ba, 33% O and 29% Se), 0.83 from that at 92 cm⁻¹ (53% Ba, 28% Se and 19% O) and 0.56 from that at 118 cm⁻¹ (46% O, 40% Se and 14% Ba). The lowest vibration that adds 0.1 or more is at 65 cm⁻¹ (80% Ba and 15% O), and adds 0.41. The polar vibrations' mean frequency, weighted by what each adds and taken over inverse squares, is 109 cm⁻¹. That leaves out those under 65 cm⁻¹, which together add only 0.08.", "The lowest optical vibration's kinetic energy is 43% Se, 37% Ba and 20% O, and the highest one's 83% O and 17% Se.", "The structure's symmetry forbids piezoelectricity."]}, "run_times": {"this_property": ["r²SCAN DFPT Γ-point phonons, permittivity and Born charges with their ground state (32 atoms, 20 k-points, further k-points of its own for the field's response): 5.3 min on 16 vCPUs (Intel Xeon)."]}}